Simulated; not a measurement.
{"formula": "TiCoRuZn", "space_group": "P4mm", "property": "altermagnetism and spin splitting", "method": {"name": "r²SCAN", "program": "dft", "known_error": "Its classing of a given order agreed with a second analysis for all 137 antiferromagnets in our tests, so it is as sure as the calculated order and structure."}, "notes": ["The remaining notes are on the crystal's structure and ground state.", "r²SCAN puts the magnetic metals Cr, Fe and Co too low in energy beside many of their compounds, so one that has been made can seem unstable, most of all where that element is among its competing phases.", "r²SCAN can give a metal moments that are too large, or that the real one lacks, and can choose the wrong order."], "values": {"is_altermagnet": false, "largest_spin_moment_within_a_sphere_μB": 1.23}, "structure": {"cell": {"a": 3.037, "c": 5.734}, "sites": [["Ti", "1a", 0, 0, 0], ["Co", "1b", 0.5, 0.5, 0.256], ["Ru", "1b", 0.5, 0.5, 0.7511], ["Zn", "1a", 0, 0, 0.486]], "relaxed_in": "r²SCAN", "starting_structure": "a calculated one from the Alexandria database"}, "ground_state": {"method": "r²SCAN", "program": "dft", "energy_above_hull_meV_per_atom": 111, "magnetic_order": "antiferromagnetic"}, "notes_on_the_results": {"notes": ["In the calculated order, spins are parallel out to 4.29 Å, and opposed in all of the Co–Co pairs at 5.73 Å and in none at 6.07 Å. The real crystal's pattern can be another.", "It isn't an altermagnet, since a translation takes one spin's atoms to the other's, which makes the two spins' bands the same at every k-point. None of the orders that were searched is one."]}}